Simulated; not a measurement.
{"formula": "Rb4Ag2BiSb", "space_group": "Amm2", "property": "electric field gradients and quadrupole couplings", "method": {"name": "r²SCAN+rVV10", "program": "dft", "known_error": "In our tests on 74 crystals, 83 quadrupole couplings of various elements lay typically 10% from the measured ones, and within 25% four times in five, though small ones can be far off."}, "notes": ["The gradients are for atoms at rest. Vzz is the tensor's principal value of largest size. A coupling is the size of eQVzz/h, for the isotope's tabulated quadrupole moment Q (Stone, IAEA, INDC(NDS)-0833, 2021, and for Bi arXiv:2503.19488). A site's number counts its element's sites in the structure's order. The gradients are calculated with harder PAW data than usual, which can change the gradients at elements other than Bi by about a tenth.", "Spin–orbit coupling is left out, which can move the gradients at and beside Bi and Sb. In our tests it moved some heavy elements' by next to nothing, and Bi's in Bi₂Se₃ by over half.", "The remaining notes are on the crystal's structure and ground state.", "The gap in r²SCAN+rVV10 is typically 20 to 30% too narrow, by our tests.", "With spin–orbit coupling a gap in r²SCAN+rVV10 is usually too narrow, so it needn't be nearer the real one than the gap without."], "caution": "Some of these results are doubtful; see the notes after them.", "values": {"sites": {"Rb1": {"Vzz_1e21_V_per_m2": -1.88, "asymmetry": 0.75, "isotope": "87Rb", "quadrupole_coupling_size_MHz": 6.07, "highest_NQR_line_MHz": 3.3}, "Rb2": {"Vzz_1e21_V_per_m2": -2.58, "asymmetry": 0.13, "isotope": "87Rb", "quadrupole_coupling_size_MHz": 8.34, "highest_NQR_line_MHz": 4.18}, "Ag": {"Vzz_1e21_V_per_m2": -19.2, "asymmetry": 0.07}, "Bi": {"Vzz_1e21_V_per_m2": -22.4, "asymmetry": 0.8, "Vzz_axis": "along b", "isotope": "209Bi", "quadrupole_coupling_size_MHz": 228, "highest_NQR_line_MHz": 36.0}, "Sb": {"Vzz_1e21_V_per_m2": -9.84, "asymmetry": 0.81, "isotope": "121Sb", "quadrupole_coupling_size_MHz": 129, "highest_NQR_line_MHz": 35.3}}}, "structure": {"cell": {"a": 6.504, "b": 10.967, "c": 8.444}, "sites": [["Rb", "4d", 0, 0.1683, 0], ["Rb", "4e", 0.5, 0.1722, 0.304], ["Ag", "4c", 0.2562, 0, 0.6583], ["Bi", "2a", 0, 0, 0.3964], ["Sb", "2b", 0.5, 0, 0.9164]], "relaxed_in": "r²SCAN+rVV10", "starting_structure": "a calculated one from the Open Quantum Materials Database"}, "ground_state": {"method": "r²SCAN+rVV10", "program": "dft", "energy_above_hull_meV_per_atom": 0, "magnetic_order": "none"}, "notes_on_the_results": {"notes": ["By Löwdin's projections, Bi's p orbital along the axis of Vzz holds 1.62 electrons, and the two across it 1.44 each on average. These counts move charge from anions to cations, so they compare only between sites with like neighbours, and to about 0.03 electron. In our tests an imbalance of under 0.2 electron followed the gradient poorly.", "Where the asymmetry is near 1, Vzz's sign and axis say little."]}, "run_times": {"this_property": ["r²SCAN+rVV10 single point with electric field gradients (8 atoms, 144 k-points, 800 eV cutoff): 1.7 min on 4 vCPUs (Intel Xeon).", "r²SCAN+rVV10 single point (8 atoms, 144 k-points): 55 s on 4 vCPUs (Intel Xeon).", "Together these used 11 vCPU-minutes."]}}